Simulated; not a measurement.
{"formula": "GaAs", "space_group": "F-43m", "property": "dielectric response", "method": {"name": "r²SCAN perturbation theory, at 0 K", "program": "dft", "known_error": "In our tests against measurements, in r²SCAN, electronic permittivities of main-group and closed-shell compounds were typically 4% too high (65 crystals), and static ones under 20 were 4% off (85, mostly measured at room temperature)."}, "notes": ["In our tests on crystals that have gaps under 1.5 eV and no Pb or Bi, the electronic permittivity was up to 40% off.", "The indices and the reflectance, at normal incidence, hold well below the gap and above the vibrations, and the polarisability is by Clausius and Mossotti's relation.", "The listed frequencies are harmonic, at Γ and transverse, with each degenerate set given once. Stability away from Γ wasn't calculated.", "The static permittivity is for a cell that keeps its shape, so it leaves out any part from a piezoelectric strain."], "values": {"static_permittivity": 13.6, "electronic_permittivity": 11.6, "ionic_permittivity": 1.96, "refractive_index": 3.41, "principal_refractive_indices": [3.41, 3.41, 3.41], "birefringence": 0.0, "reflectance_below_the_gap": 0.299, "electronic_polarisability_Å3_per_formula_unit": 8.47, "static_permittivity_tensor": [[13.6, 0, 0], [0, 13.6, 0], [0, 0, 13.6]], "electronic_permittivity_tensor": [[11.6, 0, 0], [0, 11.6, 0], [0, 0, 11.6]], "born_charges_e": [{"site": "Ga", "mean": 2.15}, {"site": "As", "mean": -2.15}], "infrared_active_frequencies_cm-1": [265], "permittivity_that_each_adds": [1.96], "other_optical_frequencies_cm-1": [], "highest_polar_longitudinal_frequency_cm-1": 287}, "measured": ["The measured highest infrared-active phonon that isn't an LO mode is 268 cm⁻¹, at 300 K, by infrared reflectivity, on a single crystal (Chen, Stanford Electronics Laboratories Technical Report No. 5108-1, 1965).", "The measured static permittivity is 12.95, at room temperature, by microwave measurement, on Cr-doped, semi-insulating material (Courtney, IEEE Transactions on Microwave Theory and Techniques, 1977).", "The measured electronic permittivity is 10.88, at 300 K (quoted by Skelton et al., arXiv:2005.00277, 2020).", "The measured refractive index is 3.378, for light of 1,550 nm, at 293 K, by spectroscopic ellipsometry, on a single crystal (Papatryfonos et al., AIP Advances, 2021).", "A measured frequency includes anharmonicity, which a harmonic one leaves out, and a mode that the measurement doesn't see can lie higher.", "A static permittivity can change greatly with temperature where a phonon is soft.", "An index that is measured with visible or near-infrared light lies above its long-wavelength limit, and the more so the nearer the light is to the gap.", "Measured: electronic permittivity 11.1 (300 K).", "Measured: electronic permittivity 10.92.", "Measured: electronic permittivity 10.6 (zincblende, 300 K).", "Measured: highest zone-centre phonon 269 cm⁻¹ (far-infrared ellipsometry).", "Measured: highest zone-centre phonon 269.1 cm⁻¹ (polycrystal, 295 K, micro-Raman).", "Measured: refractive index 3.6 (at 1-2 THz).", "Measured: refractive index 3.6 (cubic -43m).", "Measured: refractive index 3.6 (zincblende, single crystal, n0).", "Measured: static permittivity 13.1 (cubic).", "Measured: static permittivity 12.8 (zincblende).", "Measured: static permittivity 13.2 (cubic).", "Measured: zone-centre LO phonon 285 cm⁻¹ (298 K, neutron scattering).", "Measured: zone-centre LO phonon 292 cm⁻¹ (298 K, low electron density limit, Raman scattering).", "Measured: zone-centre LO phonon 296 cm⁻¹ (undoped, no free carriers)."], "structure": {"cell": {"a": 5.666}, "sites": [["Ga", "4a", 0, 0, 0], ["As", "4c", 0.25, 0.25, 0.25]], "relaxed_in": "r²SCAN", "starting_structure": "a measured one from the Crystallography Open Database"}, "ground_state": {"method": "r²SCAN", "program": "dft", "energy_above_hull_meV_per_atom": 0, "magnetic_order": "none"}, "notes_on_the_results": {"notes": ["The ions' part of the static permittivity comes from the vibration at 265 cm⁻¹, whose kinetic energy is 52% Ga and 48% As.", "The remaining notes are on the crystal's structure and ground state.", "At its size, the gap in r²SCAN is typically 20 to 40% too narrow, by our tests, and can be under half the real one."]}, "run_times": {"this_property": ["r²SCAN DFPT Γ-point phonons, permittivity and Born charges with their ground state (2 atoms, 8×8×8 k-mesh, 10×10×10 k-mesh for the field's response in a reduced basis): 42 s on 4 vCPUs (Intel Xeon)."]}}